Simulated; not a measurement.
{"formula": "K3MnCl6", "space_group": "P2_1/c", "property": "orbital make-up of the electronic states", "method": {"name": "r²SCAN+U+rVV10 (U = 1.7 eV on Mn), with Löwdin's projections of the states", "program": "our DFT code", "known_error": "In our tests on eleven compounds of Cr to Ni, VASP's U, which acts on other orbitals than our DFT code's, gave the d states 1 to 9 points more of the valence edge, in one made the lowest empty state another band's, and moved the d states' centre up by up to 0.4 eV and the anion's p down by up to 0.6 in the five where those were compared, while another choice of orbitals often changes a share by 10 to 60% of itself."}, "notes": ["Our DFT code projects the states on free atoms' orbitals, made orthogonal by Löwdin's method, and our own script averages over energy, so counts and shares are approximate.", "A shell's centre is the mean energy of the middle 80% of its filled states, over all its element's atoms, and its marks are the means around their 10% and 90% points. Its count includes its share of the bonds, so a formally empty shell has one too.", "Energies are from the valence-band top, and states are counted down to −12 eV, or −17 for K 3p and Cl 3p. A shell may have gaps between its marks, so its centre is a mean and needn't be a level. Weight in a distant band can pull a mark far out, and the centre too.", "The U lowers the filled states of the shell that it acts on and raises the empty ones, so these figures depend on its size.", "The shares of the highest filled and the lowest empty state are means over any states that are degenerate with them. Those within 0.3 eV can differ, since a flatter band nearby can outweigh that state.", "The rest of the states lies in shells that aren't named, such as most elements' outer s, or in no orbital, as between the atoms. Most metals' empty p shells aren't projected on, so their neighbours' counts and shares take in part of that weight.", "The remaining notes are on the crystal's structure and ground state.", "In our tests on five chlorides and bromides, the gap in r²SCAN with a U was up to 1.5 eV too narrow.", "r²SCAN+U+rVV10 can choose the wrong magnetic order, or give one to a crystal that really has none."], "caution": "The crystal's structure or ground state is in some doubt; see the notes after the results.", "structure": {"cell": {"a": 6.978, "b": 7.792, "c": 12.128, "beta": 123.69}, "sites": [["K", "2a", 0, 0, 0], ["K", "4e", 0.2171, 0.0861, 0.7527], ["Mn", "2d", 0.5, 0, 0.5], ["Cl", "4e", 0.1779, 0.1562, 0.4565], ["Cl", "4e", 0.2696, 0.7173, 0.4321], ["Cl", "4e", 0.3959, 0.0402, 0.2844]], "relaxed_in": "r²SCAN+U+rVV10 (U = 1.7 eV on Mn)", "starting_structure": "a calculated one from the Alexandria database"}, "values": {"filled_shells": {"K 3p": {"electrons_per_atom": 6.0, "centre_eV": -11.79, "lower_mark_eV": -11.9, "upper_mark_eV": -11.7}, "Mn 3d": {"electrons_per_atom": 5.0, "centre_eV": -3.78, "lower_mark_eV": -4.7, "upper_mark_eV": -1.5}, "Cl 3p": {"electrons_per_atom": 5.6, "centre_eV": -1.78, "lower_mark_eV": -3.4, "upper_mark_eV": -0.7}}, "shares_within_0.3_eV_of_the_valence_band_top_percent": {"Cl 3p": 74, "Mn 3d": 23, "the rest": 3}, "shares_within_0.3_eV_of_the_conduction_band_bottom_percent": {"Cl 3p": 56, "Mn 3d": 40, "the rest": 4}, "shares_of_the_highest_filled_state_percent": {"Cl 3p": 75, "Mn 3d": 23, "the rest": 2}, "shares_of_the_lowest_empty_state_percent": {"Cl 3p": 54, "Mn 3d": 40, "the rest": 5}, "other_spins_edge_below_the_valence_band_top_eV": 0.58, "other_spins_edge_above_the_conduction_band_bottom_eV": 2.67, "top_and_bottom_have_opposite_spins": false}, "ground_state": {"method": "r²SCAN+U+rVV10", "program": "our DFT code", "energy_above_hull_meV_per_atom": 31, "magnetic_order": "ferromagnetic", "kind_of_order_is_decided_in_this_method": false}, "notes_on_the_results": {"notes": ["The highest energy at which K 3p holds most of the states is −11.62 eV, and the next band begins 6.90 eV above that.", "The remaining notes are on the crystal's structure and ground state.", "Another structure of this formula, one built by analogy with a form of K₃ScCl₆, in space group P2_1/c too but with its atoms arranged differently, lies 29 meV per atom below the crystal.", "The magnetic order is undecided, since the lowest states are too close to rank with confidence.", "The gap depends on the order: in r²SCAN+U+rVV10 and on the same k-points, another state, with opposed spins and no net moment, has a gap that is 0.08 eV wider.", "The electrons with a U may settle in several states, and this is the lowest that a search found in this cell."]}, "run_times": {"this_property": ["Our DFT code, r²SCAN+U+rVV10 single point with density of states (20 atoms, 60 k-points, 336-point k-mesh for the density of states, spin-polarised): 1.8 min on 16 vCPUs (AMD EPYC)."]}}